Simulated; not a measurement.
{"formula": "CaMg2ZnF8", "space_group": "Cmmm", "property": "Seebeck coefficient against doping and temperature", "of": {"carriers": "electrons"}, "method": {"name": "Boltzmann equation at a constant relaxation time, on r²SCAN's bands with spin–orbit coupling", "program": "The DFT code and BoltzTraP2 26.3.1", "known_error": "In our only tests with gaps over 1 eV in r²SCAN, on three oxides and TiCoSb, whose gaps reach 2.2 eV, it fell short of all 14 measured coefficients, typically by a third."}, "notes": ["BoltzTraP2 interpolated the bands from 244 k-points that symmetry leaves distinct, and misses further points near the edges by about 1 meV.", "Each mass is that of one parabolic band with as many electrons and the same conductivity or Seebeck coefficient.", "The values without an axis are for grains of all orientations side by side.", "While one sign of carrier conducts, the coefficient depends on how the relaxation time changes with energy, and not on its length. The second set of values has scattering in proportion to the density of states, which in doped crystals missed measurements by more, nearly always falling short, and sometimes had the wrong sign.", "The highest power factor is sought among the dopings of 10¹⁷ to 10²¹ per cm³ that give the coefficient the carriers' own sign, and leave the Fermi level within 0.5 eV of the gap.", "Doping only moves the Fermi level in the static crystal's bands, which is crude at 10²¹ per cm³. Phonon drag and polarons are left out, and whether the crystal can be so doped or so heated isn't calculated.", "The remaining notes are on the crystal's structure and ground state.", "The gap of a halide in r²SCAN is typically 25 to 35% too narrow, by our tests."], "caution": "Some of these results are doubtful; see the notes after them.", "structure": {"cell": {"a": 6.734, "b": 6.839, "c": 6.356}, "sites": [["Ca", "2a", 0, 0, 0], ["Mg", "4l", 0, 0.5, 0.2587], ["Zn", "2d", 0, 0, 0.5], ["F", "4i", 0, 0.3228, 0], ["F", "4j", 0, 0.3052, 0.5], ["F", "8o", 0.2081, 0, 0.2709]], "relaxed_in": "r²SCAN", "starting_structure": "a calculated one from the Alexandria database"}, "values": {"net_doping_per_cm3": [1e+18, 1e+19, 1e+20, 1e+21], "seebeck_coefficient_microvolt_per_K": {"300 K": [-419, -227, -76, null], "600 K": [-509, -313, -135, null], "900 K": [-562, -365, -178, null]}, "seebeck_coefficient_with_scattering_by_density_of_states_microvolt_per_K": {"300 K": [-370, -184, -51, null], "600 K": [-461, -267, -99, null], "900 K": [-513, -317, -136, null]}, "seebeck_coefficient_by_axis_microvolt_per_K": {"a": {"300 K": [-419, -227, -76, null], "600 K": [-509, -313, -135, null], "900 K": [-562, -365, -178, null]}, "b": {"300 K": [-419, -227, -76, null], "600 K": [-509, -313, -135, null], "900 K": [-562, -365, -179, null]}, "c": {"300 K": [-419, -227, -76, null], "600 K": [-509, -312, -135, null], "900 K": [-562, -364, -178, null]}}, "conductivity_over_relaxation_time_1e18_per_ohm_m_s": {"300 K": [0.05, 0.5, 4.8, null], "600 K": [0.049, 0.49, 4.8, null], "900 K": [0.048, 0.48, 4.7, null]}, "conductivity_over_relaxation_time_by_axis_1e18_per_ohm_m_s": {"a": {"300 K": [0.049, 0.49, 4.8, null], "600 K": [0.049, 0.48, 4.7, null], "900 K": [0.048, 0.47, 4.7, null]}, "b": {"300 K": [0.049, 0.49, 4.8, null], "600 K": [0.048, 0.48, 4.7, null], "900 K": [0.047, 0.47, 4.6, null]}, "c": {"300 K": [0.051, 0.5, 4.9, null], "600 K": [0.05, 0.5, 4.9, null], "900 K": [0.049, 0.48, 4.8, null]}}, "fermi_level_above_the_conduction_band_bottom_eV": {"300 K": [-0.06, 0.01, 0.13, null], "600 K": [-0.18, -0.05, 0.12, null], "900 K": [-0.31, -0.13, 0.09, null]}, "conductivity_mass_in_electron_masses": {"300 K": [0.57, 0.57, 0.58, null], "600 K": [0.58, 0.58, 0.59, null], "900 K": [0.59, 0.59, 0.6, null]}, "seebeck_mass_in_electron_masses": {"300 K": [0.56, 0.56, 0.57, null], "600 K": [0.56, 0.56, 0.57, null], "900 K": [0.57, 0.57, 0.57, null]}, "highest_power_factor_over_relaxation_time_1e10_W_per_m_K2_s": {"300 K": 3.1, "600 K": 8.7, "900 K": 16}, "doping_at_that_power_factor_per_cm3": {"300 K": 4e+19, "600 K": 1e+20, "900 K": 2e+20}, "seebeck_coefficient_at_that_power_factor_microvolt_per_K": {"300 K": -129, "600 K": -132, "900 K": -136}, "gap_of_these_bands_eV": 6.47}, "ground_state": {"method": "r²SCAN", "program": "dft", "energy_above_hull_meV_per_atom": 46, "magnetic_order": "none"}, "notes_on_the_results": {"notes": ["The bands have a gap of 6.47 eV, against a gap of 6.48 eV without spin–orbit coupling.", "Within 0.3 eV of their bottom, the conduction bands have minima at Γ (one valley).", "A null Seebeck coefficient at one doping is where the Fermi level would lie over 0.5 eV beyond the gap, which wasn't calculated."]}, "run_times": {"this_property": ["r²SCAN+SOC single point with band energies, 3 runs (12 atoms, 72 k-points): from 10 s (bands at 25 k-points) to 41 s (bands at 204 k-points) on 16 vCPUs (Intel Xeon), summing to 68 s.", "BoltzTraP2, band interpolation and Boltzmann transport (12 atoms, 9 bands, 244 irreducible k-points): 4 s on 4 vCPUs (AMD EPYC).", "BoltzTraP2, band interpolation and search for valleys (12 atoms, 9 bands, 244 irreducible k-points): 2 s on 4 vCPUs (AMD EPYC).", "Together these used 19 vCPU-minutes."]}}